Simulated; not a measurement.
{"formula": "Ba3CaZn8", "space_group": "P3m1", "property": "electric field gradients and quadrupole couplings", "method": {"name": "r²SCAN", "program": "dft", "known_error": "In our tests on 74 crystals, 83 quadrupole couplings of various elements lay typically 10% from the measured ones, and within 25% four times in five, though small ones can be far off."}, "notes": ["The gradients are for atoms at rest. Vzz is the tensor's principal value of largest size. A coupling is the size of eQVzz/h, for the isotope's tabulated quadrupole moment Q (Stone, IAEA, INDC(NDS)-0833, 2021). A site's number counts its element's sites in the structure's order."], "caution": "Some of these results are doubtful; see the notes after them.", "values": {"sites": {"Ba1": {"Vzz_1e21_V_per_m2": 3.17, "asymmetry": 0.0, "isotope": "137Ba", "quadrupole_coupling_size_MHz": 18.1, "highest_NQR_line_MHz": 9.04}, "Ba2": {"Vzz_1e21_V_per_m2": 1.52, "asymmetry": 0.0, "isotope": "137Ba", "quadrupole_coupling_size_MHz": 8.66, "highest_NQR_line_MHz": 4.33}, "Ba3": {"Vzz_1e21_V_per_m2": -1.09, "asymmetry": 0.0, "isotope": "137Ba", "quadrupole_coupling_size_MHz": 6.23, "highest_NQR_line_MHz": 3.11}, "Ca": {"Vzz_1e21_V_per_m2": -0.01}, "Zn1": {"Vzz_1e21_V_per_m2": -1.1, "asymmetry": 0.0, "Vzz_axis": "along c", "isotope": "67Zn", "quadrupole_coupling_size_MHz": 3.25, "highest_NQR_line_MHz": 0.976}, "Zn2": {"Vzz_1e21_V_per_m2": -2.46, "asymmetry": 0.0, "Vzz_axis": "along c", "isotope": "67Zn", "quadrupole_coupling_size_MHz": 7.25, "highest_NQR_line_MHz": 2.18}, "Zn3": {"Vzz_1e21_V_per_m2": -2.33, "asymmetry": 0.29, "Vzz_axis": "at 81° to its shortest bond (to Zn)", "isotope": "67Zn", "quadrupole_coupling_size_MHz": 6.86, "highest_NQR_line_MHz": 2.03}, "Zn4": {"Vzz_1e21_V_per_m2": -2.01, "asymmetry": 0.19, "Vzz_axis": "at 75° to its shortest bond (to Zn)", "isotope": "67Zn", "quadrupole_coupling_size_MHz": 5.93, "highest_NQR_line_MHz": 1.77}}}, "structure": {"cell": {"a": 6.075, "c": 8.898}, "sites": [["Ba", "1a", 0, 0, 0], ["Ba", "1a", 0, 0, 0.4046], ["Ba", "1b", "1/3", "2/3", 0.5033], ["Ca", "1b", "1/3", "2/3", 0.9125], ["Zn", "1c", "2/3", "1/3", 0.4469], ["Zn", "1c", "2/3", "1/3", 0.9501], ["Zn", "3d", 0.5205, 0.4795, 0.1961], ["Zn", "3d", 0.8111, 0.1889, 0.7042]], "relaxed_in": "r²SCAN", "starting_structure": "a calculated one from the Alexandria database"}, "ground_state": {"method": "r²SCAN", "program": "dft", "energy_above_hull_meV_per_atom": 73, "magnetic_order": "none"}, "notes_on_the_results": {"notes": ["At Ba1, Ba2, Ba3 and Ca, a coarser mesh of k-points may change the gradient by up to a quarter, or by 0.04 × 10²¹ V/m² where it is small.", "At Ca the asymmetry comes out as 0.00, and 43Ca's coupling and highest NQR line as 0.011 and 0.002 MHz. Only Vzz is given as a value, and it shows only that the gradient is near zero, since in a metal so small a one may be mostly the k-mesh's noise."]}, "run_times": {"this_property": ["r²SCAN single point with electric field gradients (12 atoms, 756 k-points): 36 s on 16 vCPUs (Intel Xeon).", "r²SCAN single point with electric field gradients (12 atoms, 384 k-points): 70 s on 4 vCPUs (Intel Xeon).", "Together these used 14 vCPU-minutes."]}}